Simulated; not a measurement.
{"formula": "Y2CoIn", "space_group": "P4/mmm", "property": "magnetic moments under pressure", "method": {"name": "r²SCAN, from cells of slightly less and more volume with the shape and atoms relaxed, at 0 K", "program": "dft", "known_error": "In our tests of r²SCAN on three strongly magnetic metals, the net moment's fall with pressure was within 12% of the measured one in two of them, but three times too small in YFe₂, and in 29 crystals whose d ln m/d ln V was 1 or more, another meta-GGA found no magnetic order in half, and typically differed by a factor of two in the rest."}, "notes": ["The remaining notes are on the crystal's structure and ground state.", "r²SCAN puts the magnetic metals Cr, Fe and Co too low in energy beside many of their compounds, so one that has been made can seem unstable, most of all where that element is among its competing phases.", "r²SCAN can give a metal moments that are too large, or that the real one lacks, and can choose the wrong order."], "structure": {"cell": {"a": 3.518, "c": 7.503}, "sites": [["Y", "2g", 0, 0, 0.2182], ["Co", "1c", 0.5, 0.5, 0], ["In", "1d", 0.5, 0.5, 0.5]], "relaxed_in": "r²SCAN", "starting_structure": "a calculated one from the Alexandria database"}, "values": {"log_moment_slope_with_log_volume": 0.64, "hydrostatic_bulk_modulus_GPa": 67.5}, "ground_state": {"method": "r²SCAN", "program": "dft", "energy_above_hull_meV_per_atom": 25, "magnetic_order": "ferromagnetic"}, "notes_on_the_results": {"notes": ["With 2% less and more volume (steps of 0.02 in ln V), and the shape and atoms relaxed, in the same magnetic order, the pressure changes by +1.40 and −1.30 GPa, which is a bulk modulus of 67.5 GPa. Each 1% of volume changes a by 0.34% and c by 0.31%.", "The integral of the spin density's size, which is 0.62 μB per atom, changes by −1.32% when squeezed and by +1.23% when stretched, so d ln m/d ln V is 0.64. The net moment changes by −0.024 and +0.025 μB per formula unit."]}, "run_times": {"this_property": ["r²SCAN relaxation in a fixed cell, 5 runs (4 atoms, 2,352 k-points, spin-polarised): from 9 s (1 step) to 21 s (3 steps) on 16 vCPUs, summing to 69 s."]}}